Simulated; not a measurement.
{"material": "amorphous Sn₅₄Zn₃₅In₁₁ oxide", "family": "amorphous oxide semiconductors", "design": {"base": "Sn", "second": "Zn", "second_percent": 35, "third": "In", "third_percent": 11, "fourth": null, "fourth_percent": 0}, "nominal_atomic_percent": {"In": 4.24, "O": 61.46, "Sn": 20.81, "Zn": 13.49}, "method": "One cell of this glass, which learned potentials quenched from the melt and DFT then relaxed. One cell's values scatter about the glass's. Springs kept the hot anions from pairing. So fast a quench leaves more disorder than a real glass has, and the composition may really crystallise or unmix. VASP then calculated the cells in r²SCAN+rVV10 at one k-point, without spin. A cell counts as relaxed if no force is over 0.15 eV/Å. A learned potential proposes how the ions follow a strain or a field, and directions in which it slides are pinned. That can leave one cell's modulus a fifth too high. The moduli are Voigt's averages, an upper bound. Neighbours are counted within 1.32 times the cation's usual distance to its three nearest anions, and their means are over the cations. The mean bond length averages each kind of bond's median. The formation energy is from the elements' crystals and molecules, whose runs had their own cutoff and k-meshes, with no correction. The electrons' responses are plain r²SCAN's. ε∞ is from our DFT code, by perturbation theory on a 3×3×3 mesh, with the cells as VASP had relaxed them. The ions' part of κ is VASP's, with Born charges from a finite field at one k-point. The spectrum is VASP's, of independent electrons on a 3×3×3 mesh, with the empty bands raised by HSE06's shift. Tauc's line is fitted where α is 30,000 to 200,000 per cm, and no gap is given where it ends well below the cells' lowest transitions. The index is at 633 nm, from our DFT code's ε∞, with that spectrum's dispersion.", "check_against_measurements": {"summary": "Against measurements on dense films and bulk glasses of oxides and oxynitrides, this method's mean error, and its root-mean-square error in a change, were: density 1% low and 5% (45 cases); Young's modulus 18% low and 21% (29 cases); index 1% high and 3% (34 cases); dielectric constant κ 3% low and 37% (76 cases); Tauc gap 13% low and 23% (31 cases, and 1 with no value). Over amorphous materials of all sorts, they were 1% high and 2% for 50 bond lengths, and 1% high and 13% for 53 coordination numbers. No formation energy or thermal conductivity was compared. Those cases had ε∞ from VASP's finite field at one k-point, so the index and κ with our DFT code's ε∞ haven't been compared with measurements.", "properties": {"density": {"bar": "met", "least_change_taken_as_resolved": "12%"}, "Young's modulus": {"bar": "missed, with an error in a change of 21% (23% among films), against a bar of 11% and 64% for predicting no change", "least_change_taken_as_resolved": "26%"}, "refractive index": {"bar": "missed, with an error in a change of 4.1% among films, against a bar of 3.5% and 19% for predicting no change", "least_change_taken_as_resolved": "7%"}, "dielectric constant κ": {"bar": "missed, with an error in a change of 37% (45% among films), against a bar of 15% and 90% for predicting no change", "least_change_taken_as_resolved": "57%"}, "mean bond length": {"bar": "missed, with an error in a change of 2.7% among films, against a bar of 2% and 22% for predicting no change", "least_change_taken_as_resolved": "4%"}, "mean coordination number": {"bar": "missed, with an error in a change of 13% (15% among films), against a bar of 10% and 69% for predicting no change", "least_change_taken_as_resolved": "17%"}}}, "atoms_in_the_cell": {"In": 4, "O": 62, "Sn": 21, "Zn": 14}, "density_g_per_cm3": 6.525, "youngs_modulus_gpa": 124.637, "mean_coordination": 5.41, "mean_bond_length_angstrom": 2.067, "formation_energy_ev_per_atom": -1.724, "static_dielectric_constant": 15.013, "refractive_index": 2.152, "bulk_modulus_gpa": 110.457, "shear_modulus_gpa": 47.501, "electronic_dielectric_constant": 4.385, "hse06_gap_between_levels_at_gamma_ev": 2.385, "failures": [], "structure_from_the_learned_potential": {"cubic_cell_side_angstrom": 10.741, "positions_angstrom": {"In": [[5.608, 5.738, 2.117], [8.384, 2.914, 1.508], [0.735, 5.955, 4.548], [7.397, 5.105, 8.95]], "O": [[4.884, 2.778, 3.946], [0.837, 4.291, 8.463], [10.717, 9.607, 1.35], [7.621, 7.392, 9.446], [3.144, 10.612, 5.709], [9.622, 7.379, 4.519], [0.54, 10.261, 6.663], [2.821, 8.608, 2.853], [8.859, 8.799, 6.846], [9.896, 9.568, 9.211], [9.853, 4.841, 5.222], [6.018, 7.754, 2.034], [0.507, 6.968, 2.538], [4.458, 5.686, 4.015], [7.882, 9.496, 3.58], [6.822, 7.483, 5.426], [3.823, 5.895, 1.094], [8.691, 7.064, 1.693], [2.283, 8.155, 10.714], [7.89, 2.776, 5.743], [10.609, 1.995, 4.941], [9.108, 4.38, 10.604], [2.148, 0.146, 10.71], [1.848, 4.441, 3.218], [1.332, 5.503, 0.522], [6.876, 2.123, 0.279], [4.685, 0.526, 9.414], [5.781, 6.212, 7.904], [0.916, 2.732, 0.12], [7.54, 1.694, 3.162], [6.827, 4.997, 5.26], [6.044, 3.355, 8.511], [8.763, 6.041, 7.516], [4.551, 10.356, 1.362], [2.425, 2.213, 4.621], [8.341, 0.292, 5.835], [0.565, 7.468, 7.88], [2.913, 6.2, 8.349], [5.466, 1.367, 6.418], [2.757, 1.986, 7.458], [3.607, 4.013, 9.51], [1.566, 7.753, 5.349], [1.714, 1.107, 2.398], [10.533, 9.874, 3.921], [5.008, 8.109, 10.027], [5.827, 9.557, 7.176], [9.976, 1.577, 2.272], [1.928, 4.746, 5.885], [10.298, 6.997, 10.222], [7.089, 4.374, 2.528], [4.361, 4.282, 6.383], [7.506, 9.818, 0.876], [6.009, 5.047, 10.634], [4.081, 7.706, 6.071], [5.397, 10.019, 4.242], [3.045, 9.404, 8.26], [10.002, 4.163, 2.449], [10.574, 1.805, 7.609], [9.538, 1.368, 10.331], [3.996, 2.897, 1.123], [8.639, 3.415, 8.156], [7.76, 0.563, 8.418]], "Sn": [[0.653, 2.765, 3.229], [1.44, 1.229, 6.138], [0.392, 0.846, 0.727], [10.105, 5.7, 1.118], [9.517, 10.725, 7.578], [7.063, 2.114, 7.392], [8.411, 6.183, 5.558], [9.529, 8.53, 2.758], [2.406, 7.798, 7.201], [6.801, 3.25, 4.157], [9.378, 7.695, 8.51], [6.175, 9.716, 2.373], [5.279, 3.095, 10.343], [2.758, 4.096, 7.689], [10.26, 3.045, 9.356], [4.236, 0.194, 7.498], [3.37, 4.03, 4.561], [5.263, 6.096, 5.958], [7.075, 9.481, 5.593], [2.341, 7.041, 1.631], [3.722, 9.621, 10.297]], "Zn": [[4.44, 6.158, 9.764], [3.63, 8.846, 4.585], [6.055, 8.112, 8.391], [4.419, 1.064, 4.693], [1.44, 9.926, 2.9], [2.464, 3.919, 0.427], [0.521, 8.824, 10.368], [1.107, 6.062, 9.304], [9.081, 0.743, 4.019], [3.397, 1.147, 1.39], [7.215, 7.877, 0.472], [7.691, 0.479, 10.355], [9.72, 3.293, 6.338], [10.639, 8.781, 5.584]]}}, "structure_relaxed_by_dft": {"cubic_cell_side_angstrom": 10.734, "positions_angstrom": {"In": [[5.61, 5.729, 2.111], [8.377, 2.904, 1.501], [0.735, 5.953, 4.536], [7.391, 5.099, 8.939]], "O": [[4.881, 2.779, 3.932], [0.838, 4.292, 8.46], [10.71, 9.6, 1.355], [7.613, 7.377, 9.436], [3.135, 10.599, 5.705], [9.608, 7.374, 4.51], [0.549, 10.247, 6.672], [2.822, 8.6, 2.853], [8.851, 8.798, 6.849], [9.886, 9.564, 9.217], [9.847, 4.835, 5.204], [6.003, 7.755, 2.049], [0.507, 6.973, 2.539], [4.442, 5.69, 4.007], [7.876, 9.492, 3.587], [6.814, 7.485, 5.436], [3.826, 5.887, 1.087], [8.673, 7.056, 1.7], [2.295, 8.146, 10.71], [7.894, 2.792, 5.729], [10.611, 1.996, 4.933], [9.101, 4.383, 10.586], [2.14, 0.143, 10.696], [1.858, 4.434, 3.201], [1.329, 5.501, 0.524], [6.868, 2.113, 0.281], [4.683, 0.544, 9.415], [5.779, 6.198, 7.896], [0.917, 2.733, 0.133], [7.511, 1.667, 3.152], [6.816, 5.002, 5.226], [6.042, 3.344, 8.495], [8.755, 6.039, 7.502], [4.546, 10.353, 1.364], [2.43, 2.206, 4.62], [8.33, 0.307, 5.846], [0.563, 7.467, 7.882], [2.911, 6.196, 8.338], [5.467, 1.369, 6.403], [2.752, 1.982, 7.459], [3.601, 4.0, 9.506], [1.564, 7.744, 5.344], [1.709, 1.11, 2.399], [10.524, 9.873, 3.932], [5.015, 8.109, 10.021], [5.821, 9.563, 7.179], [9.958, 1.574, 2.268], [1.912, 4.73, 5.877], [10.289, 7.0, 10.222], [7.098, 4.368, 2.521], [4.355, 4.282, 6.377], [7.504, 9.8, 0.88], [6.012, 5.033, 10.628], [4.078, 7.7, 6.074], [5.387, 10.018, 4.245], [3.052, 9.405, 8.257], [9.999, 4.16, 2.44], [10.582, 1.803, 7.609], [9.532, 1.365, 10.314], [4.008, 2.902, 1.135], [8.641, 3.412, 8.145], [7.757, 0.56, 8.416]], "Sn": [[0.652, 2.765, 3.218], [1.443, 1.22, 6.131], [0.387, 0.842, 0.726], [10.093, 5.702, 1.118], [9.519, 10.718, 7.585], [7.073, 2.106, 7.376], [8.403, 6.175, 5.548], [9.518, 8.53, 2.756], [2.401, 7.802, 7.198], [6.796, 3.239, 4.145], [9.369, 7.69, 8.509], [6.172, 9.723, 2.378], [5.274, 3.081, 10.325], [2.756, 4.097, 7.684], [10.258, 3.047, 9.353], [4.233, 0.209, 7.494], [3.369, 4.022, 4.557], [5.258, 6.096, 5.947], [7.068, 9.483, 5.594], [2.346, 7.033, 1.635], [3.722, 9.618, 10.291]], "Zn": [[4.438, 6.15, 9.757], [3.618, 8.832, 4.585], [6.048, 8.103, 8.375], [4.415, 1.057, 4.671], [1.441, 9.922, 2.915], [2.473, 3.925, 0.448], [0.531, 8.82, 10.361], [1.112, 6.062, 9.306], [9.072, 0.742, 4.021], [3.392, 1.154, 1.387], [7.186, 7.859, 0.465], [7.681, 0.465, 10.349], [9.732, 3.301, 6.334], [10.623, 8.77, 5.588]]}}, "run_times": ["r²SCAN response to a field in our DFT code, 4 runs (99 to 101 atoms): 28 to 36 s each on one H100."]}